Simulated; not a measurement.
{"formula": "BaCdP2O7", "space_group": "P-1", "property": "Seebeck coefficient against doping and temperature", "of": {"carriers": "holes"}, "method": {"name": "Boltzmann equation at a constant relaxation time, on r²SCAN's bands with spin–orbit coupling", "program": "The DFT code and BoltzTraP2 26.3.1", "known_error": "In our only tests with gaps over 1 eV in r²SCAN, on three oxides and TiCoSb, whose gaps reach 2.2 eV, it fell short of all 14 measured coefficients, typically by a third."}, "notes": ["BoltzTraP2 interpolated the bands from 222 k-points that symmetry leaves distinct, and misses further points near the edges by about 2 meV.", "Each mass is that of one parabolic band with as many holes and the same conductivity or Seebeck coefficient.", "The values without an axis are for grains of all orientations side by side. In so low a symmetry the axes are the conductivity's principal ones, which are found anew at each doping and temperature.", "While one sign of carrier conducts, the coefficient depends on how the relaxation time changes with energy, and not on its length. The second set of values has scattering in proportion to the density of states, which in doped crystals missed measurements by more, nearly always falling short, and sometimes had the wrong sign.", "Doping only moves the Fermi level in the static crystal's bands, which is crude at 10²¹ per cm³. Phonon drag and polarons are left out, and whether the crystal can be so doped or so heated isn't calculated.", "The remaining notes are on the crystal's structure and ground state.", "The gap in r²SCAN is typically 20 to 30% too narrow, by our tests."], "caution": "Some of these results are doubtful; see the notes after them.", "structure": {"cell": {"a": 5.667, "b": 7.049, "c": 7.655, "alpha": 78.61, "beta": 89.62, "gamma": 86.54}, "sites": [["Ba", "2i", 0.2352, 0.2356, 0.4365], ["Cd", "2i", 0.2116, 0.3471, 0.9008], ["P", "2i", 0.2797, 0.8337, 0.9052], ["P", "2i", 0.2811, 0.7315, 0.2991], ["O", "2i", 0.0657, 0.6082, 0.3141], ["O", "2i", 0.0893, 0.689, 0.892], ["O", "2i", 0.2308, 0.0313, 0.7904], ["O", "2i", 0.2674, 0.8735, 0.1068], ["O", "2i", 0.2739, 0.8584, 0.4371], ["O", "2i", 0.4755, 0.26, 0.1183], ["O", "2i", 0.4913, 0.3972, 0.6906]], "relaxed_in": "r²SCAN", "starting_structure": "a measured one from the Crystallography Open Database"}, "values": {"net_doping_per_cm3": [1e+18, 1e+19, 1e+20, 1e+21], "seebeck_coefficient_microvolt_per_K": {"300 K": [737, 538, 341, 149], "600 K": [800, 602, 403, 206], "900 K": [837, 639, 441, 243]}, "seebeck_coefficient_with_scattering_by_density_of_states_microvolt_per_K": {"300 K": [696, 497, 300, 109], "600 K": [776, 578, 380, 186], "900 K": [826, 628, 430, 236]}, "seebeck_coefficient_by_axis_microvolt_per_K": {"best conducting": {"300 K": [717, 519, 321, 128], "600 K": [787, 588, 390, 196], "900 K": [838, 640, 442, 247]}, "second": {"300 K": [778, 579, 381, 183], "600 K": [819, 620, 421, 219], "900 K": [835, 637, 438, 236]}, "third": {"300 K": [725, 526, 329, 144], "600 K": [794, 595, 397, 201], "900 K": [849, 651, 453, 259]}}, "conductivity_over_relaxation_time_1e18_per_ohm_m_s": {"300 K": [0.0036, 0.036, 0.35, 3.0], "600 K": [0.0022, 0.022, 0.22, 2.0], "900 K": [0.0016, 0.016, 0.16, 1.5]}, "conductivity_over_relaxation_time_by_axis_1e18_per_ohm_m_s": {"best conducting": {"300 K": [0.0066, 0.066, 0.65, 5.2], "600 K": [0.0035, 0.035, 0.35, 3.1], "900 K": [0.0025, 0.025, 0.25, 2.3]}, "second": {"300 K": [0.0034, 0.034, 0.34, 3.3], "600 K": [0.0027, 0.027, 0.27, 2.5], "900 K": [0.0021, 0.021, 0.2, 1.9]}, "third": {"300 K": [0.0007, 0.007, 0.068, 0.55], "600 K": [0.00039, 0.0039, 0.039, 0.35], "900 K": [0.00029, 0.0029, 0.029, 0.27]}}, "fermi_level_below_the_valence_band_top_eV": {"300 K": [-0.17, -0.11, -0.05, 0.02], "600 K": [-0.4, -0.28, -0.16, -0.03], "900 K": [-0.64, -0.46, -0.28, -0.09]}, "conductivity_mass_in_electron_masses": {"300 K": [7.9, 7.9, 8.0, 9.3], "600 K": [13, 13, 13, 14], "900 K": [17, 17, 18, 19]}, "seebeck_mass_in_electron_masses": {"300 K": [6.6, 6.6, 6.5, 6.1], "600 K": [5.4, 5.4, 5.3, 5.1], "900 K": [4.8, 4.8, 4.8, 4.6]}, "highest_power_factor_over_relaxation_time_1e10_W_per_m_K2_s": {"300 K": 7.0, "600 K": 8.4, "900 K": 8.9}, "doping_at_that_power_factor_per_cm3": {"300 K": 7e+20, "600 K": 1e+21, "900 K": 1e+21}, "seebeck_coefficient_at_that_power_factor_microvolt_per_K": {"300 K": 183, "600 K": 206, "900 K": 243}, "gap_of_these_bands_eV": 4.53}, "ground_state": {"method": "r²SCAN", "program": "dft", "energy_above_hull_meV_per_atom": 0, "magnetic_order": "none"}, "notes_on_the_results": {"notes": ["The holes are so heavy that they may hop rather than move in bands, which the calculation assumes.", "The bands have a gap of 4.53 eV, against a gap of 4.53 eV without spin–orbit coupling.", "Within 0.3 eV of their top, the valence bands have maxima at the zone-boundary point k = (0, 0.5, 0) (one valley), at the zone-boundary point k = (0, 0.5, 0) (one valley, 0.08 eV lower) and at the zone-boundary point k = (0, 0, 0.5) (one valley, 0.22 eV lower). Here k is in the reciprocal axes of the conventional cell. Valleys with a barrier of under 15 meV between them count as one.", "The highest power factor is sought among the dopings of 10¹⁷ to 10²¹ per cm³ that give the coefficient the carriers' own sign, and leave the Fermi level within 0.5 eV of the gap. At 600 and 900 K it is still rising at one of those limits."]}, "run_times": {"this_property": ["r²SCAN+SOC single point with band energies, 3 runs (22 atoms, 36 k-points): from 46 s (bands at 74 k-points) to 61 s (bands at 117 k-points) on 16 vCPUs (AMD EPYC), summing to 2.7 min.", "BoltzTraP2, band interpolation and Boltzmann transport (22 atoms, 13 bands, 222 irreducible k-points): 6 s on 4 vCPUs (Intel Xeon).", "BoltzTraP2, band interpolation and search for valleys (22 atoms, 13 bands, 222 irreducible k-points): 3 s on 4 vCPUs (Intel Xeon).", "Together these used 44 vCPU-minutes."]}}